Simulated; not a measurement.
{"material": "amorphous SiO₂/largely crystalline HfO₂ with an oxide layer of La, at 3.6×10¹⁴ cations/cm²", "family": "thinner and thicker dipole layers between amorphous silica and largely crystalline hafnia", "design": {"dopant": "La", "codopant": null, "share": 50, "cations": 4}, "added_cations_1e14_per_cm2": {"La": 3.63}, "method": "Learned potentials made this structure. NEP89 quenched the two films, and PET-MAD relaxed them, and then, with every mass set to 25 u, melted the middle of the stack at 5000 K, held it at 3200 K for 4.5 ps, cooled it to 1400 K in 9 ps and then to 100 K, and relaxed it. r²SCAN at 500 eV (PAW, Γ point, dipole correction) then relaxed it for up to 12 steps, towards 0.12 eV/Å. Atoms tagged 0 stayed where the potentials put them, and those tagged 2 moved as one body. The undoped stacks' and crystalline oxides' values were calculated beforehand in the DFT code, with the same PAW files. A threshold shift is the vacuum step of a blank, which is the same stack with a layer of HfO₂, less this stack's. The blank's layer has as many cations as this one. What HSE06 adds to the blank is taken from a blank with eight. No cell was tested for whether bonds still join the silica to the hafnia.", "check_against_measurements": "At this dose the method failed its check. With La, Al and Y, mean shifts from the blank were 0.165 V off, where predicting no shift gives 0.166, though the three came out in the measured order. From the stack with no layer, which wasn't the check's zero, they were 0.05 V off. The measured values were interpolated or scaled from other doses, and the other elements and quantities are unchecked at this one. Measured with La alone, in other stacks: −55 mV for each 10¹⁴/cm² (Suarez-Segovia et al., IEEE Electron Device Letters), and −0.35 V from a cap of unknown dose (Sato et al., VLSI Symposium 2008).", "limits": "There is no silicon channel, gate metal or fixed charge, and the layer was put at the interface by hand. The potentials have no explicit long-range electrostatics. PET-MAD's energies favour large dipoles more than r²SCAN's do, so it probably exaggerates differences between layers. The slab's free faces can set its gap. The melt's height is fixed by an assumed volume for each oxide, which the added thickness mostly repeats.", "note": "This is one small glass. Its step scatters from glass to glass by 0.6 to 1.2 V, depending on the layer, so only the mean of many is a prediction. A state's shares are as the DFT code divides it among the atoms, and another division would give other shares.", "zero_of_the_shifts": "The blank only adds HfO₂ to HfO₂, which should shift nothing, yet its vacuum step lies 0.21 ± 0.05 V from that of the stack with no layer, for an unknown cause. So the zero of these shifts is unsure by about that much, and those from the blank were mostly more negative than the measured ones.", "threshold_shift_of_all_cells_V": {"mean": -0.358, "standard_error": 0.069, "cells": 128, "mean_from_the_stack_with_no_layer": -0.145}, "r2SCAN": {"vacuum_step_hafnia_less_silica_eV": -1.812, "slab_gap_eV": 4.241, "highest_filled_state_shares": {"O": 0.93, "Si": 0.03, "Hf": 0.01, "La": 0.03}, "lowest_empty_state_shares": {"O": 0.4, "Si": 0.0, "Hf": 0.6, "La": 0.0}, "threshold_shift_V": 0.11, "largest_force_left_eV_per_angstrom": 0.056, "dopants": {"La": {"effective_coordination_number": 5.0, "oxygen_bond_angstrom": 2.401, "share_of_its_oxygens_on_Si": 0.53, "share_of_its_oxygens_on_Hf": 0.68}}, "Si_O_Si_bridges": 42, "oxygens_on_one_Si": 12, "O_O_bonds": 0}, "structure_from_the_learned_potentials": {"cell_angstrom": [10.5, 10.5, 28.0], "elements": "O Si Si O O Si Si O O Si O O Si O O O O O Si O O O O O O O O O Si O O Si O O O Si Si O O O Si O O O Si O O Si O O Si Si Si O Si O O O O Si O O Si Si Si O Si Si O O O O O O Hf O Hf Hf O O O O Hf Hf O Hf O O O O O O Hf Hf O O Hf Hf O O Hf O O Hf Hf O O O O Hf Hf O O Hf O O Hf O O O O O Hf O O Hf O Hf O Hf O O O O Hf O O O Hf O O O O Hf La O O La La O La O O O", "tags": "0111010000010110100011110101010100000000111101111010001110010101110110011122112221212211122212112211221222211112112111221212121112222212112211211111111111", "positions_angstrom": [[0.079, 10.281, 7.676], [7.273, 2.547, 12.225], [6.346, 5.172, 13.424], [0.935, 3.417, 9.813], [1.404, 2.57, 7.473], [6.738, 3.222, 9.208], [5.028, 10.358, 7.041], [2.867, 2.865, 5.362], [10.083, 4.404, 7.696], [9.795, 4.608, 6.085], [2.537, 8.238, 8.445], [7.641, 2.906, 10.627], [1.362, 2.436, 5.851], [8.545, 8.573, 11.604], [4.291, 0.435, 10.953], [9.0, 10.304, 5.517], [6.78, 7.455, 10.024], [5.268, 10.115, 8.62], [1.043, 3.939, 8.272], [8.203, 4.44, 5.734], [8.539, 9.218, 9.098], [8.718, 5.72, 10.812], [0.342, 2.296, 11.894], [0.298, 8.822, 10.189], [4.459, 1.349, 6.737], [10.346, 10.188, 12.465], [0.972, 0.906, 5.461], [3.908, 5.62, 9.686], [0.024, 10.211, 6.039], [4.286, 7.279, 12.823], [4.045, 9.175, 6.508], [2.798, 10.423, 11.259], [6.815, 3.069, 7.517], [0.403, 8.743, 5.518], [2.076, 5.134, 7.878], [9.358, 0.05, 8.729], [3.682, 5.298, 8.1], [0.218, 3.483, 5.324], [10.279, 6.094, 5.635], [7.656, 1.917, 5.398], [7.148, 5.919, 10.533], [0.242, 7.536, 12.617], [7.352, 3.889, 13.213], [1.884, 0.82, 10.192], [0.621, 7.326, 6.258], [6.587, 4.838, 9.408], [5.856, 1.922, 12.548], [5.514, 0.502, 9.952], [6.735, 10.192, 10.657], [2.228, 7.192, 6.047], [10.148, 8.74, 11.727], [4.264, 2.882, 6.209], [7.805, 0.562, 6.263], [8.265, 0.832, 7.808], [10.055, 1.224, 12.869], [5.643, 2.049, 9.481], [6.29, 5.775, 11.915], [6.435, 10.212, 6.258], [4.238, 3.925, 7.466], [3.645, 6.141, 13.764], [4.31, 6.599, 7.346], [1.381, 6.546, 10.192], [3.308, 7.849, 7.056], [0.685, 1.854, 10.355], [1.089, 7.793, 9.162], [9.843, 1.131, 9.82], [7.058, 3.302, 5.946], [7.576, 8.837, 10.341], [2.176, 1.68, 17.893], [5.545, 3.432, 5.329], [0.199, 7.421, 7.842], [8.472, 1.555, 12.773], [1.463, 6.818, 17.729], [6.884, 6.058, 14.662], [4.26, 3.72, 21.15], [0.378, 3.723, 22.624], [6.138, 9.072, 18.395], [3.395, 7.314, 17.259], [5.675, 5.475, 20.667], [3.145, 5.47, 20.862], [2.82, 0.218, 22.673], [8.908, 8.113, 14.908], [6.923, 1.969, 22.25], [5.644, 5.331, 18.588], [8.397, 5.47, 20.862], [6.924, 8.968, 22.25], [4.684, 2.037, 16.943], [6.808, 3.764, 18.277], [0.033, 1.554, 14.366], [8.069, 7.218, 22.674], [5.628, 3.723, 22.622], [5.672, 1.973, 20.665], [0.526, 3.239, 15.398], [1.674, 8.967, 22.252], [9.853, 2.158, 16.755], [10.073, 0.194, 18.89], [1.674, 5.469, 22.253], [4.261, 7.22, 21.151], [7.101, 0.449, 18.192], [4.282, 3.618, 19.06], [1.674, 1.969, 22.25], [0.378, 0.222, 22.624], [6.744, 6.85, 17.963], [9.511, 3.72, 21.15], [9.51, 7.221, 21.15], [0.378, 7.224, 22.626], [0.423, 1.974, 20.667], [9.744, 3.745, 19.081], [4.667, 0.2, 18.987], [10.462, 5.527, 18.346], [7.812, 7.014, 16.121], [3.146, 8.969, 20.862], [7.487, 8.882, 16.902], [3.215, 3.481, 17.228], [8.07, 0.218, 22.673], [2.461, 0.484, 12.709], [0.507, 8.831, 18.482], [9.426, 5.923, 16.686], [2.819, 7.216, 22.675], [3.146, 1.971, 20.861], [4.371, 7.154, 19.028], [8.396, 8.97, 20.862], [3.258, 6.882, 11.119], [2.82, 3.719, 22.676], [4.747, 8.886, 16.991], [9.51, 0.22, 21.149], [3.017, 6.744, 15.165], [5.939, 2.002, 18.573], [2.417, 9.127, 17.988], [4.259, 0.22, 21.149], [5.628, 0.224, 22.623], [0.425, 5.474, 20.668], [8.396, 1.971, 20.86], [5.627, 7.223, 22.626], [3.492, 0.178, 17.203], [0.424, 8.973, 20.666], [2.799, 8.822, 11.046], [9.734, 7.306, 19.053], [6.925, 5.469, 22.252], [5.675, 8.973, 20.667], [0.101, 4.776, 14.276], [1.194, 4.047, 17.396], [8.07, 3.719, 22.675], [0.283, 2.08, 18.491], [0.095, 5.165, 11.828], [2.519, 3.143, 15.32], [0.065, 9.159, 16.611], [8.85, 10.474, 16.087], [0.449, 7.218, 14.974], [4.751, 4.887, 13.872], [3.93, 1.708, 13.804], [4.155, 5.331, 17.137], [3.423, 0.16, 15.32], [2.47, 5.654, 12.66]]}, "structure_after_r2SCAN": {"cell_angstrom": [10.5, 10.5, 28.0], "elements": "O Si Si O O Si Si O O Si O O Si O O O O O Si O O O O O O O O O Si O O Si O O O Si Si O O O Si O O O Si O O Si O O Si Si Si O Si O O O O Si O O Si Si Si O Si Si O O O O O O Hf O Hf Hf O O O O Hf Hf O Hf O O O O O O Hf Hf O O Hf Hf O O Hf O O Hf Hf O O O O Hf Hf O O Hf O O Hf O O O O O Hf O O Hf O Hf O Hf O O O O Hf O O O Hf O O O O Hf La O O La La O La O O O", "tags": "0111010000010110100011110101010100000000111101111010001110010101110110011122112221212211122212112211221222211112112111221212121112222212112211211111111111", "positions_angstrom": [[0.079, 10.281, 7.676], [7.482, 2.452, 12.112], [6.609, 5.061, 13.345], [0.976, 3.394, 9.8], [1.404, 2.57, 7.473], [6.806, 3.185, 9.19], [5.028, 10.358, 7.041], [2.867, 2.865, 5.362], [10.083, 4.404, 7.696], [9.795, 4.608, 6.085], [2.537, 8.238, 8.445], [7.809, 2.84, 10.52], [1.362, 2.436, 5.851], [8.584, 8.486, 11.599], [4.334, 0.442, 10.988], [9.0, 10.304, 5.517], [6.865, 7.399, 9.952], [5.268, 10.115, 8.62], [1.043, 3.939, 8.272], [8.203, 4.44, 5.734], [8.566, 9.216, 9.108], [8.903, 5.696, 10.598], [0.487, 2.205, 11.84], [0.333, 8.776, 10.175], [4.459, 1.349, 6.737], [10.428, 10.05, 12.451], [0.972, 0.906, 5.461], [3.968, 5.57, 9.674], [0.024, 10.211, 6.039], [4.513, 7.209, 12.65], [4.045, 9.175, 6.508], [2.823, 10.397, 11.167], [6.815, 3.069, 7.517], [0.403, 8.743, 5.518], [2.076, 5.134, 7.878], [9.358, 0.05, 8.729], [3.682, 5.298, 8.1], [0.218, 3.483, 5.324], [10.279, 6.094, 5.635], [7.656, 1.917, 5.398], [7.318, 5.885, 10.446], [0.35, 7.403, 12.511], [7.6, 3.777, 13.107], [1.966, 0.791, 10.056], [0.621, 7.326, 6.258], [6.65, 4.79, 9.411], [6.067, 1.83, 12.409], [5.561, 0.476, 9.965], [6.737, 10.101, 10.671], [2.228, 7.192, 6.047], [10.194, 8.625, 11.699], [4.264, 2.882, 6.209], [7.805, 0.562, 6.263], [8.265, 0.832, 7.808], [10.221, 1.105, 12.793], [5.713, 2.022, 9.51], [6.606, 5.762, 11.898], [6.435, 10.212, 6.258], [4.238, 3.925, 7.466], [3.922, 6.057, 13.612], [4.31, 6.599, 7.346], [1.444, 6.494, 10.146], [3.308, 7.849, 7.056], [0.762, 1.811, 10.284], [1.106, 7.751, 9.152], [9.891, 1.108, 9.814], [7.058, 3.302, 5.946], [7.618, 8.779, 10.338], [2.596, 1.456, 17.709], [5.545, 3.432, 5.329], [0.199, 7.421, 7.842], [8.649, 1.444, 12.659], [1.872, 6.606, 17.574], [7.151, 5.879, 14.622], [4.723, 3.483, 20.965], [0.841, 3.486, 22.44], [6.541, 8.848, 18.227], [3.799, 7.107, 17.104], [6.139, 5.238, 20.482], [3.609, 5.233, 20.677], [3.283, -0.018, 22.488], [9.276, 7.891, 14.772], [7.387, 1.732, 22.066], [6.054, 5.103, 18.394], [8.86, 5.234, 20.678], [7.388, 8.732, 22.066], [5.069, 1.795, 16.733], [7.207, 3.538, 18.053], [0.203, 1.413, 14.284], [8.532, 6.982, 22.489], [6.092, 3.486, 22.437], [6.136, 1.736, 20.48], [0.856, 3.066, 15.278], [2.138, 8.731, 22.067], [10.232, 1.937, 16.651], [10.502, -0.043, 18.722], [2.138, 5.232, 22.068], [4.724, 6.983, 20.967], [7.508, 0.255, 17.975], [4.699, 3.379, 18.866], [2.138, 1.732, 22.066], [0.842, -0.014, 22.439], [7.182, 6.63, 17.853], [9.975, 3.483, 20.966], [9.974, 6.985, 20.966], [0.841, 6.988, 22.442], [0.887, 1.737, 20.482], [10.195, 3.521, 18.911], [5.098, -0.028, 18.811], [10.88, 5.309, 18.176], [8.21, 6.809, 15.997], [3.61, 8.732, 20.678], [7.876, 8.67, 16.748], [3.621, 3.257, 17.013], [8.533, -0.018, 22.488], [2.431, 0.423, 12.612], [0.934, 8.596, 18.307], [9.838, 5.715, 16.529], [3.282, 6.98, 22.49], [3.609, 1.735, 20.676], [4.805, 6.926, 18.854], [8.859, 8.734, 20.677], [3.33, 6.879, 11.045], [3.284, 3.482, 22.491], [5.159, 8.664, 16.82], [9.973, -0.016, 20.964], [3.392, 6.636, 15.054], [6.338, 1.786, 18.368], [2.84, 8.911, 17.846], [4.723, -0.016, 20.965], [6.091, -0.013, 22.438], [0.889, 5.238, 20.483], [8.86, 1.734, 20.676], [6.091, 6.986, 22.441], [3.899, -0.053, 17.03], [0.888, 8.736, 20.482], [2.87, 8.805, 10.973], [10.151, 7.082, 18.881], [7.388, 5.232, 22.067], [6.138, 8.736, 20.483], [0.406, 4.584, 14.162], [1.617, 3.835, 17.222], [8.534, 3.482, 22.49], [0.718, 1.842, 18.334], [0.19, 5.067, 11.76], [2.848, 2.916, 15.129], [0.491, 8.938, 16.443], [9.258, 10.277, 15.96], [0.835, 7.031, 14.832], [5.002, 4.799, 13.711], [4.157, 1.427, 13.617], [4.556, 5.107, 16.956], [3.742, -0.132, 15.156], [2.631, 5.65, 12.627]]}, "run_times": ["melt and quench of 2 cells with the learned potential PET-MAD, 64 runs (154 atoms): 1,943 to 4,357 s each on 4 vCPUs (AMD EPYC, Intel Xeon).", "r²SCAN relaxation, 128 runs (154 atoms): 103 to 865 s each on 16 vCPUs (AMD EPYC, Intel Xeon).", "HSE06 single point, 4 runs (154 atoms): 361 to 417 s each on 16 vCPUs (AMD EPYC)."]}